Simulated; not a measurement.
{"formula": "CuAl3P2Se2", "space_group": "P-4m2", "property": "shifts of the vibrations at Γ with pressure", "method": {"name": "harmonic modes at Γ, from force constants by perturbation theory in r²SCAN, in cells with 2% less and more volume, with the shape and atoms relaxed", "program": "The DFT code, with our own scripts for the modes and their slopes", "known_error": "In our tests on 14 insulators without moments, half of 62 measured slopes, all under 10 cm⁻¹ per GPa, were met within 0.4, and nine in ten within 1.1."}, "notes": ["A Grüneisen parameter is −d ln ν/d ln V, and a slope is that times the frequency over the bulk modulus, both at zero pressure and 0 K.", "In our tests, two codes' Grüneisen parameters differed by up to 0.15 for lines above 170 cm⁻¹, and mostly by up to 0.4 for those from 90 to 150, and none under 90 was compared. For a line near 90 cm⁻¹ that pressure softens fast, they were −5.9 and −4.4.", "Polar modes are taken at their transverse frequencies.", "The remaining notes are on the crystal's structure and ground state.", "r²SCAN puts Cu's and Ag's filled d levels too high, so such a compound's gap is typically 0.6 to 1.1 eV too narrow, and can close."], "structure": {"cell": {"a": 3.891, "c": 11.126}, "sites": [["Cu", "1a", 0, 0, 0], ["Al", "1d", 0, 0, 0.5], ["Al", "2f", 0.5, 0.5, 0.2558], ["P", "2g", 0, 0.5, 0.3773], ["Se", "2g", 0, 0.5, 0.8731]], "relaxed_in": "r²SCAN", "starting_structure": "a calculated one, made by putting other elements into a structure from the Materials Project or the Crystallography Open Database and relaxing it with the learned potential PET-OMat"}, "values": {"highest_mode_slope_cm-1_per_GPa": 5.3, "highest_mode_gruneisen_parameter": 0.94, "least_gruneisen_parameter_of_modes_from_50_cm-1": -1.1, "modes": [{"frequency_cm-1": 65, "symmetry": "E", "allowed_in": "Raman and infrared", "gruneisen_parameter": -1.1, "slope_cm-1_per_GPa": -0.9, "kinetic_energy_and_motion": "Se 41%, Cu 38%"}, {"frequency_cm-1": 101, "symmetry": "E", "allowed_in": "Raman and infrared", "gruneisen_parameter": -0.3, "slope_cm-1_per_GPa": -0.4, "kinetic_energy_and_motion": "Al 40%, P 29%, Se 29%"}, {"frequency_cm-1": 140, "symmetry": "E", "allowed_in": "Raman and infrared", "gruneisen_parameter": -0.8, "slope_cm-1_per_GPa": -1.4, "kinetic_energy_and_motion": "Al 50%, P 43%"}, {"frequency_cm-1": 142, "symmetry": "B2", "allowed_in": "Raman and infrared", "gruneisen_parameter": 2.2, "slope_cm-1_per_GPa": 3.8, "kinetic_energy_and_motion": "Cu 72%, P 16%; stretches Cu–Se"}, {"frequency_cm-1": 147, "symmetry": "A1", "allowed_in": "Raman", "gruneisen_parameter": 1.7, "slope_cm-1_per_GPa": 3.1, "kinetic_energy_and_motion": "Se 78%, Al 16%"}, {"frequency_cm-1": 189, "symmetry": "E", "allowed_in": "Raman and infrared", "gruneisen_parameter": 2.64, "slope_cm-1_per_GPa": 6.1, "kinetic_energy_and_motion": "Se 56%, Cu 41%; stretches Cu–Se"}, {"frequency_cm-1": 203, "symmetry": "B2", "allowed_in": "Raman and infrared", "gruneisen_parameter": 1.51, "slope_cm-1_per_GPa": 3.8, "kinetic_energy_and_motion": "Se 51%, P 21%, Al 17%"}, {"frequency_cm-1": 296, "symmetry": "A1", "allowed_in": "Raman", "gruneisen_parameter": 1.05, "slope_cm-1_per_GPa": 3.8, "kinetic_energy_and_motion": "P 59%, Al 22%, Se 19%"}, {"frequency_cm-1": 325, "symmetry": "E", "allowed_in": "Raman and infrared", "gruneisen_parameter": 1.61, "slope_cm-1_per_GPa": 6.5, "kinetic_energy_and_motion": "Al 75%, Se 25%"}, {"frequency_cm-1": 408, "symmetry": "B2", "allowed_in": "Raman and infrared", "gruneisen_parameter": 0.93, "slope_cm-1_per_GPa": 4.7, "kinetic_energy_and_motion": "Al 92%"}, {"frequency_cm-1": 413, "symmetry": "E", "allowed_in": "Raman and infrared", "gruneisen_parameter": 1.45, "slope_cm-1_per_GPa": 7.4, "kinetic_energy_and_motion": "P 53%, Al 47%; stretches Al–P"}, {"frequency_cm-1": 430, "symmetry": "E", "allowed_in": "Raman and infrared", "gruneisen_parameter": 1.23, "slope_cm-1_per_GPa": 6.5, "kinetic_energy_and_motion": "Al 51%, P 49%; stretches Al–P"}, {"frequency_cm-1": 454, "symmetry": "B2", "allowed_in": "Raman and infrared", "gruneisen_parameter": 0.99, "slope_cm-1_per_GPa": 5.6, "kinetic_energy_and_motion": "Al 57%, P 43%; stretches Al–P"}, {"frequency_cm-1": 455, "symmetry": "A1", "allowed_in": "Raman", "gruneisen_parameter": 0.94, "slope_cm-1_per_GPa": 5.3, "kinetic_energy_and_motion": "Al 62%, P 34%; stretches Al–P"}], "bulk_modulus_GPa": 81, "percent_change_of_axes_for_1_percent_of_volume": {"a": 0.32, "c": 0.36}}, "ground_state": {"method": "r²SCAN", "program": "dft", "energy_above_hull_meV_per_atom": 6, "magnetic_order": "none"}, "notes_on_the_results": {"notes": ["A separate calculation of its harmonic spectrum, by frozen waves, found no imaginary mode at its own wavevectors."]}, "run_times": {"this_property": ["r²SCAN relaxation in a fixed cell, 5 runs (8 atoms, 256 k-points): from 13 s (1 step) to 30 s (4 steps) on 4 vCPUs (AMD EPYC), summing to 99 s.", "r²SCAN DFPT Γ-point phonons with their ground state, 3 runs (8 atoms, 128 k-points): 12 to 21 s each on 16 vCPUs (AMD EPYC), summing to 54 s.", "Together these used 21 vCPU-minutes."]}}